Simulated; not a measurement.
{"formula": "Zn4OS3", "space_group": "P-43m", "property": "spin–orbit splittings at the band edges", "method": {"name": "r²SCAN with spin–orbit coupling", "program": "dft", "known_error": "In our tests on 11 semiconductors with no atom heavier than tellurium, r²SCAN's split-off energies were typically 5% under the measured ones (in Carrier and Wei, arXiv:cond-mat/0403409), while its gaps are usually too narrow, and its spin splittings have had only one test against measurement (Sakano et al., arXiv:1205.3005)."}, "notes": ["The bands, and so the gap, were made self-consistent with spin–orbit coupling, with no atom moved.", "The remaining notes are on the crystal's structure and ground state.", "The gap of an oxide of Zn, Cd, In or tetravalent Sn in r²SCAN is often half the real one."], "structure": {"cell": {"a": 5.178}, "sites": [["Zn", "4e", 0.2276, 0.2276, 0.2276], ["O", "1a", 0, 0, 0], ["S", "3c", 0, 0.5, 0.5]], "relaxed_in": "r²SCAN", "starting_structure": "a calculated one from the Open Quantum Materials Database"}, "values": {"r²SCAN_gap_without_the_coupling_eV": 1.54, "r²SCAN_gap_with_the_coupling_eV": 1.52, "valence_top_at": "Γ", "conduction_bottom_at": "Γ", "valence_split_off_energy_eV": 0.04, "valence_spin_splitting_meV": 0, "conduction_spin_splitting_meV": 0, "conduction_spin_splitting_coefficient_α_eV_Å": "under 0.05"}, "ground_state": {"method": "r²SCAN", "program": "dft", "energy_above_hull_meV_per_atom": 79, "magnetic_order": "none"}, "notes_on_the_results": {"notes": ["Without the coupling, the valence edge at Γ is a threefold level. With it, the edge there is fourfold, counting spins, and a twofold level lies 40 meV lower, which is the split-off energy.", "Without the coupling, the conduction edge isn't a threefold level that lies clear of the other bands, so it gets no split-off energy.", "Spins at the valence edge: the band's two branches lie within 1 meV of each other. At Γ the level is fourfold, or nearly, so no one linear coefficient describes it.", "Spins at the conduction edge: the band's two branches lie within 1 meV of each other. Near Γ they have no splitting that is linear in k, or one with a coefficient under 0.05 eV Å."]}, "run_times": {"this_property": ["r²SCAN+SOC single point with band energies (8 atoms, 5×5×5 k-mesh, with a search for the band edges over many further k-points): 11 s on 16 vCPUs (AMD EPYC)."]}}